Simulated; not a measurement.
{"formula": "AgSbS2", "space_group": "C2/c", "property": "point defect", "of": {"defect": "F on S's site", "site": ["S", "8f", 0.1439, 0.1522, 0.699]}, "method": {"name": "r²SCAN supercell at one k-point, searched from several starting structures in PBEsol, corrected for its size, and set against HSE06's band edges", "program": "VASP 6.6.1, with our DFT code for the band edges and the permittivity, and pydefect 0.10.1 for the correction", "known_error": "Twenty donors' levels were 0.15 eV from measured ones on average, but the seven deeper than 0.1 eV were 0.4 off and the worst 1.4; formation energies were 0.5 eV off for Schottky and Frenkel pairs, nearly all in halides, and a like calculation of neutral oxygen vacancies was 0.8 eV off."}, "notes": ["Only the nearest neighbours are listed, so longer bonds may be left out.", "The remaining notes are on the crystal's structure and ground state.", "r²SCAN puts Cu's and Ag's filled d levels too high, so such a compound's gap is typically 0.6 to 1.1 eV too narrow, and can close."], "caution": "Some of these results are doubtful; see the notes after them.", "structure": {"cell": {"a": 12.796, "b": 4.627, "c": 13.274, "beta": 98.65}, "sites": [["Ag", "4a", 0, 0, 0], ["Ag", "4e", 0, 0.4918, 0.25], ["Sb", "8f", 0.2451, 0.0244, 0.8722], ["S", "8f", 0.1087, 0.3075, 0.4142], ["S", "8f", 0.1439, 0.1522, 0.699]], "relaxed_in": "r²SCAN", "starting_structure": "a measured one from the Crystallography Open Database"}, "values": {"host_band_gap_eV": 2.12, "stable_charges": null, "transition_levels": [{"charges": "+1/0", "above_valence_band_eV": null, "below_conduction_band_eV": null}, {"charges": "0/-1", "above_valence_band_eV": null, "below_conduction_band_eV": null}], "formation_energy_with_fermi_level_at_valence_band_top_eV": {"+1": -0.32, "0": null, "-1": 2.41}, "formation_energy_with_fermi_level_in_mid_gap_eV": null, "growth_for_these_energies": {"favours_the_defect": "most", "chemical_potentials_from_elements_at_0_K_eV": {"F": -3.31, "S": -0.53}, "in_equilibrium_with": ["elemental Ag", "elemental Sb", "solid SbF₃ from the Materials Project"]}, "unpaired_electrons": {"+1": 0, "0": 1, "-1": 0}}, "ground_state": {"method": "r²SCAN", "program": "our DFT code", "energy_above_hull_meV_per_atom": 0, "magnetic_order": "none"}, "notes_on_the_results": {"notes": ["Charges from +1 to −1 were calculated, in a supercell of 80 atoms whose images lie 12.8 Å apart. There, at one mean-value k-point, away from Γ, VASP relaxed ten defect structures with PBEsol, and then, with r²SCAN, the best at each charge that the defect held. A relaxation stops, often at its first step in the second functional, once it is predicted to gain under 4 meV more in the first or 8 meV in the second, and that gain is counted. One that runs out of steps may have up to 50 meV left. The size correction (after Kumagai and Oba) uses a static permittivity of 11 to 21 by axis. Of two sites it is on the one that is lowest at a charge of +1, by 0.23 eV in PBEsol. Its other charges were started only there, and on another site its levels may differ.", "Aligned by the mean electrostatic potential, HSE06's valence-band top lies 0.39 eV below r²SCAN's, and its conduction-band bottom 0.13 eV above r²SCAN's, whose gap is 1.59 eV with the supercell's settings. These values leave out spin–orbit coupling, which narrows the ground state's gap by 0.03 eV. Unless it is said below, a deep level stays put while those edges move, so its depth changes by that edge's shift.", "The charges' crossing (+1/−1) lies 1.37 eV above the valence-band top.", "At a charge of +1, it has 1 Sb at 1.99 Å, where S had 2 Sb at 2.51 to 2.53 Å and 2 Ag at 2.63 to 3.07 Å (of which 2 Ag are now 3.35 to 3.50 Å away and 1 Sb is now 2.83 Å away), and lies 0.6 Å off the site. At a charge of −1, it has 1 Sb at 1.99 Å, where S had 2 Sb at 2.51 to 2.53 Å and 2 Ag at 2.63 to 3.07 Å (of which 2 Ag are now 3.16 to 3.43 Å away and 1 Sb is now 3.28 Å away), and lies 0.7 Å off the site. At a charge of 0 the defect has the localised electron. 43% of its orbital is on one Sb, with 7% on one S nearby. The Sb's bond to F, of 1.99 Å, lengthens by 1.12 Å, and its 2 bonds to S, of 2.42 to 2.49 Å, lengthen by 0.03 Å. The Sb moves 0.55 Å relative to those neighbours. A bond breaks between one S and one Sb, which part from 2.68 to 3.20 Å. A bond forms between one F and one Sb, which close from 2.83 to 1.99 Å. A bond breaks between one F and one Sb, which part from 1.99 to 3.11 Å.", "The following capture's numbers are only for information, and aren't settled, since the energy of one of its two charges isn't. At a charge of 0 the defect can capture a hole from the valence-band top, which frees 1.35 eV. The atoms then move, by 9.4 amu^½ Å in mass-weighted distance, and give 0.67 eV to phonons, so the emission peaks at 0.68 eV. Of that relaxation, 0.10 eV is the correction for the cell's size, mostly for the ions' polarisation beyond it. The motion and its forces are only those within the cell. By the forces that set off that motion, the phonons' mean energy is 12 meV, and so the Huang–Rhys factor is 55. That makes the band 0.21 eV wide at half its height in the cold, and 0.44 eV at 300 K. The two states' parabolas cross 0.17 eV up, which is the classical barrier to capture without light. Any error in HSE06's gap passes into these energies.", "At a charge of 0 the electron is loosely trapped. In our tests such ones came out up to 1.1 eV deeper than in HSE06, so that charge's energy and levels aren't settled. That charge may be the lowest in mid-gap, so the energy there isn't settled.", "These numbers aren't settled, and are only for information. The charges that came out stable are +1, 0 and −1. With the Fermi level at the valence-band top, the formation energy came out at 1.02 eV at a charge of 0. A localised carrier's energy is from an orbital of the distorted cell without it, and moves with its band edge from r²SCAN to HSE06. Counted from the valence-band top, the runs put the level (+1/0) at 1.35 eV and the level (0/−1) at 1.39 eV. In mid-gap the formation energy came out at 0.74 eV.", "F₂ is taken as no richer than at 1000 K and 1 bar, and all else is at 0 K. With the Fermi level less than 0.32 eV above the valence-band top its energy is below zero, so it would form until it had pushed the Fermi level back.", "The remaining notes are on the crystal's structure and ground state.", "Learned potentials relaxed some other structures of this formula and put them higher, and DFT didn't calculate them, so one may still be lower."]}, "run_times": {"this_property": ["Our DFT code, r²SCAN single point (16 atoms, 30 k-points): 12 s on 4 vCPUs (AMD EPYC).", "Our DFT code, HSE06 single point with band energies (16 atoms, 30 k-points, bands at 4 k-points): 2.3 min on 16 vCPUs (AMD EPYC).", "Our DFT code, r²SCAN single point with band energies (16 atoms, 60 k-points, bands at 4 k-points): 20 s on 4 vCPUs (AMD EPYC).", "Our DFT code, r²SCAN DFPT Γ-point phonons, permittivity and Born charges with their ground state (16 atoms, 40 k-points, further k-points of its own for the field's response): 3.3 min on 16 vCPUs (AMD EPYC).", "pydefect, finite-size charge corrections, 12 runs: 2 to 3 s each on 4 vCPUs, summing to 27 s.", "Its runs, timed or not, include those on the perfect crystal, and any on an element, but not those behind its hull of competing phases."]}}